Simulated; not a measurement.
{"formula": "La3Fe4Al2", "space_group": "C2/m", "property": "Bader charges", "method": {"name": "r²SCAN, with Bader's analysis of the density", "program": "our DFT code", "known_error": "In our tests on over 100 crystals, our DFT code's and VASP's mean charges of an element differed by 0.01 e in the median, and by about 0.3 e at most, in perchlorates, where our DFT code's match a calculation with all the electrons."}, "notes": ["Sites are numbered by element in the order of the structure's list, and are given only where an element's atoms differ by 0.05 e or more.", "A Bader charge is not an oxidation state: in a salt it's usually smaller, and in an alloy it also counts how the atoms share the space.", "Our own script averages the atoms' charges, and gives any maximum of the density on a bond between two like atoms of a non-metal or metalloid to those atoms.", "Electrons between the atoms, as in an electride, count as an atom's unless the density has a maximum there.", "The remaining notes are on the crystal's structure and ground state.", "r²SCAN puts the magnetic metals Cr, Fe and Co too low in energy beside many of their compounds, so one that has been made can seem unstable, most of all where that element is among its competing phases.", "r²SCAN can give a metal moments that are too large, or that the real one lacks, and can choose the wrong order."], "caution": "The crystal's structure or ground state is in some doubt; see the notes after the results.", "structure": {"cell": {"a": 10.818, "b": 4.387, "c": 8.428, "beta": 101.41}, "sites": [["La", "2a", 0, 0, 0], ["La", "4i", 0.3754, 0, 0.6216], ["Fe", "4i", 0.0859, 0, 0.6454], ["Fe", "4i", 0.2408, 0, 0.9162], ["Al", "4i", 0.3245, 0, 0.2182]], "relaxed_in": "r²SCAN", "starting_structure": "a calculated one from the Open Quantum Materials Database"}, "values": {"mean_charges_e": {"La": 1.17, "Fe": -1.1, "Al": 0.45}, "charges_of_unlike_sites_e": {"La1": 1.26, "La2": 1.13, "Fe1": -1.07, "Fe2": -1.13}, "mean_basin_volumes_Å3": {"La": 25.1, "Fe": 21.7, "Al": 16.9}}, "ground_state": {"method": "r²SCAN", "program": "our DFT code", "energy_above_hull_meV_per_atom": 194, "magnetic_order": "antiferromagnetic"}, "notes_on_the_results": {"notes": ["The remaining notes are on the crystal's structure and ground state.", "In its magnetic order, a distortion strains the crystal by up to 0.8% and shifts atoms by up to 0.04 Å, which is averaged out in the structure that is given."]}, "run_times": {"this_property": ["Our DFT code, r²SCAN single point with Bader charges (18 atoms, 240 k-points, spin-polarised): 4.2 min on 16 vCPUs (Intel Xeon)."]}}